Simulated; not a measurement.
{"formula": "BaSb2P", "space_group": "C2/m", "property": "relaxed structure and formation energy", "method": {"name": "r²SCAN+rVV10", "program": "dft"}, "notes": ["A learned potential took the relaxation's first steps, and DFT finished it. No distortion of lower symmetry was looked for, except any that an order of spins or orbitals brings, so the crystal may be unstable against one.", "The values with spin–orbit coupling rest on a further run, with no atom moved. All the others leave it out.", "The hull is built from a list of measured and predicted phases of these elements, in the same method. Most of those were relaxed by a learned potential and then loosely by DFT, which in a few left the potential's cell as it was.", "The formation energy is relative to bcc Ba, rhombohedral Sb and black P (measured enthalpies usually start from red P or else from white P, which lies higher).", "Our list of phases has no other structure of this formula, so none was compared."], "caution": "Some of these results are doubtful; see the notes after them.", "values": {"formation_energy_eV_per_atom": -0.646, "energy_above_hull_meV_per_atom": 100, "cohesive_energy_eV_per_atom": 3.49, "band_gap_eV": 0.05, "gap_is_direct": false, "least_direct_gap_eV": 0.6, "density_g_per_cm3": 5.35, "volume_Å3_per_atom": 31.97, "magnetic_order": "none", "formation_energy_with_spin_orbit_eV_per_atom": -0.647, "band_gap_with_spin_orbit_eV": 0.05, "least_direct_gap_with_spin_orbit_eV": 0.58, "dimensions_of_bonding": 3, "is_polar": false, "nearest_neighbours_Å": {"P–P": 2.2, "Sb–P": 2.54, "Ba–P": 3.43}, "neighbours": {"Ba": "1 P at 3.43 Å [1 more P at 4.05 Å]", "Sb": "1 P at 2.54 Å and 1 Sb at 2.84 Å (P–Sb–Sb 109°) [1 more P at 3.68 Å]", "P": "1 P at 2.20 Å, 2 Sb at 2.54 Å and 1 Ba at 3.43 Å"}, "shortest_distances_of_other_pairs_Å": {"Ba–Sb": 3.49}, "lowest_mixture_of_other_formulas": [{"formula": "BaSb3", "space_group": "C2/m", "share_of_atoms": 0.667, "formation_energy_eV_per_atom": -0.695, "structure_is_from": "the Materials Project"}, {"formula": "BaP3", "space_group": "C2/m", "share_of_atoms": 0.333, "formation_energy_eV_per_atom": -0.849, "structure_is_from": "the Materials Project"}], "energy_above_that_mixture_meV_per_atom": 100}, "structure": {"cell": {"a": 12.287, "b": 8.554, "c": 5.314, "beta": 113.68}, "sites": [["Ba", "4i", 0.1741, 0, 0.3378], ["Sb", "8j", 0.1016, 0.26, 0.7532], ["P", "4i", 0.4063, 0, 0.972]], "relaxed_in": "r²SCAN+rVV10", "before_relaxation": {"source": "a calculated one from the Open Quantum Materials Database", "space_group": "C2/m", "cell": {"a": 12.353, "b": 8.622, "c": 5.419, "beta": 114.16}, "sites": [["Ba", "4i", 0.1754, 0, 0.3392], ["Sb", "8j", 0.102, 0.2581, 0.7585], ["P", "4i", 0.4057, 0, 0.9697]]}}, "notes_on_the_results": {"notes": ["With a gap as narrow as this crystal's, r²SCAN+rVV10 can put the wrong valley lowest, as it does in Ge.", "The strongest bonds, judged by their lengths, form a three-dimensional network only if contacts that aren't among the listed neighbours are counted too, of which the shortest is Ba–Sb at 3.49 Å.", "No moments survive from a start with parallel spins.", "The band gap is indirect, from a point near k = (0.02, 0, 0.36) to a point near k = (0.17, 0, −0.03). The least direct gap lies at a point near k = (0.08, 0, −0.03). Here k is in the reciprocal axes of the conventional cell.", "In r²SCAN+rVV10, a gap as narrow as this crystal's is often half the real one, or less."], "on_the_method": {"known_error": "On compounds with a large volume per atom in our tests, it missed measured formation enthalpies by 0.06 eV per atom and volumes by 1.7% on average. Its competing phases and elements may have used any of our builds. Put on one zero, their energies agreed within 0.13 meV per atom in nine of ten, but about one magnetic run in fifty ended in another state."}}, "run_times": {"relaxation_and_ground_state": ["The learned potential PET-MAD, first guess at the structure, which DFT may not use (8 atoms): 14 s on 4 vCPUs (Intel Xeon).", "r²SCAN+rVV10 single point, 3 runs (8 atoms): from 10 s (147 k-points, light settings) to 23 s (120 k-points) on 4 vCPUs (Intel Xeon), summing to 54 s.", "r²SCAN+rVV10 single point, 2 runs (8 atoms): 8 s (147 k-points, spin-polarised, light settings) and 16 s (360 k-points) on 16 vCPUs (Intel Xeon).", "r²SCAN+rVV10 relaxation (8 atoms, 150 k-points, 7 steps): 15 s on 16 vCPUs (Intel Xeon).", "r²SCAN+rVV10 single point with band energies, 3 runs (8 atoms, 192 k-points): from 8 s (bands at 60 k-points) to 21 s (bands at 258 k-points) on 16 vCPUs (Intel Xeon), summing to 38 s.", "r²SCAN+rVV10+SOC single point with band energies (8 atoms, 120 k-points, bands at 14 k-points): 17 s on 16 vCPUs (Intel Xeon).", "Together these used 30 vCPU-minutes."]}}